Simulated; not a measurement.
{"material": "amorphous Sb₄₀Ge₁₄Se₄₆", "family": "selector and phase-change alloys", "design": {"base": "Se", "second": "Ge", "second_percent": 14, "third": "Sb", "third_percent": 40, "fourth": null, "fourth_percent": 0}, "nominal_atomic_percent": {"Ge": 14.0, "Sb": 40.0, "Se": 46.0}, "method": "One cell of this glass, which learned potentials quenched from the melt and DFT then relaxed. One cell's values scatter about the glass's. The melts were cooled under a load, which was chosen to bring six trial glasses near their measured densities. So fast a quench leaves more disorder than a real glass has, and the composition may really crystallise or unmix. The cells were relaxed in r²SCAN+rVV10 at one k-point, without spin, first by VASP and then more tightly by our DFT code, which moved this cell's atoms by up to 0.05 Å. The density, the neighbours, the spectrum and HSE06's levels are our DFT code's, of the cells as it left them. The moduli, the formation energy and any dielectric constant are VASP's, of the cells as VASP had left them. A cell counts as relaxed if no force is over 0.15 eV/Å. A learned potential proposes how the ions follow a strain or a field, and directions in which it slides are pinned. That can leave one cell's modulus a fifth too high. The moduli are Voigt's averages, an upper bound. Neighbours are counted within 0.4 Å of the sum of their covalent radii but not across four-membered rings, and their means are over the atoms. The mean bond length averages each kind of bond's median. The formation energy is from the elements' crystals and molecules, whose runs had their own cutoff and k-meshes, with no correction. The electrons' responses are plain r²SCAN's. The spectrum is our DFT code's, of independent electrons on a 2×2×2 mesh, with the empty bands raised by HSE06's shift. Tauc's line is fitted where α is 100,000 to 400,000 per cm. The index is at 1550 nm, from that spectrum alone. The index leaves out the defects' absorption, below the Tauc gap or under 0.25 eV in r²SCAN. From that cut up to the foot of the range of Tauc's fit, or to 0.2 eV above the cut if that is higher, ε₂ is capped by a curve of Tauc's form, (1 − cut/E)², which is scaled to meet the spectrum there, so that ε₂ falls to zero with no step. That shape is a choice. The cut, and the share of ε₂ that the cap keeps, are the whole glass's. A nearly gapless cell's index can be a fifth from the others'. In plain r²SCAN this cell's gap is 0.34 eV at Γ, but it has none on the spectrum's mesh, so a gap at Γ overstates its band gap.", "check_against_measurements": {"summary": "Against measurements on chalcogenide films and glasses, this method's mean error, and its root-mean-square error in a change, were: density 3% low and 4% (32 cases, and 1 with no value); Young's modulus 14% low and 20% (32 cases); index 7% high and 11% (18 cases); dielectric constant κ 4% high and 24% (8 cases, and 2 with no value); Tauc gap 22% low and 29% (27 cases). Over amorphous materials of all sorts, they were 1% high and 2% for 50 bond lengths, and 1% high and 13% for 53 coordination numbers. Between like materials the Tauc gap did no better than predicting no change. There were too few cases to judge dielectric constant κ. No formation energy or thermal conductivity was compared. The check didn't have the cap on the spectrum, or our DFT code's relaxation, spectra and levels, so the errors with those are untested.", "properties": {"density": {"bar": "met", "least_change_taken_as_resolved": "10%"}, "Young's modulus": {"bar": "missed, with an error in a change of 20%, against a bar of 13% and 44% for predicting no change", "least_change_taken_as_resolved": "22%"}, "refractive index": {"bar": "missed, with an error in a change of 11%, against a bar of 3.5% and 22% for predicting no change", "least_change_taken_as_resolved": "13%"}, "mean bond length": {"bar": "missed, with an error in a change of 2.7% among films, against a bar of 2% and 22% for predicting no change", "least_change_taken_as_resolved": "4%"}, "mean coordination number": {"bar": "missed, with an error in a change of 13% (15% among films), against a bar of 10% and 69% for predicting no change", "least_change_taken_as_resolved": "17%"}}, "failed": {"Tauc gap, between like materials": "an error in a change of 29%, against a bar of 9% and 24% for predicting no change"}}, "atoms_in_the_cell": {"Ge": 14, "Sb": 40, "Se": 46}, "density_g_per_cm3": 5.207, "youngs_modulus_gpa": null, "mean_coordination": 2.76, "mean_bond_length_angstrom": 2.636, "formation_energy_ev_per_atom": -0.097, "refractive_index": 3.812, "tauc_gap_ev": 0.661, "bulk_modulus_gpa": null, "shear_modulus_gpa": null, "hse06_gap_between_levels_at_gamma_ev": 0.417, "failures": ["It gave no response to a field. As VASP had left it, its gap in r²SCAN is under 0.25 eV, which is too narrow for a finite field."], "structure_from_the_learned_potential": {"cubic_cell_side_angstrom": 14.329, "positions_angstrom": {"Ge": [[0.206, 12.268, 0.918], [8.096, 13.057, 8.559], [4.449, 11.312, 4.88], [4.65, 1.003, 5.926], [3.293, 5.477, 12.437], [1.386, 9.11, 13.762], [5.054, 0.354, 9.43], [4.462, 8.173, 2.957], [0.289, 11.766, 9.444], [6.672, 7.455, 6.015], [0.454, 3.206, 12.666], [6.609, 2.345, 8.841], [2.63, 7.046, 14.274], [12.272, 3.171, 5.319]], "Sb": [[2.926, 9.22, 10.232], [3.415, 10.829, 14.045], [5.753, 6.017, 9.565], [10.999, 2.817, 11.352], [10.043, 6.375, 2.695], [12.735, 3.959, 1.072], [1.284, 2.367, 5.792], [12.583, 5.242, 10.96], [4.676, 14.233, 1.169], [0.392, 11.605, 5.493], [7.015, 8.699, 3.672], [12.27, 13.903, 3.289], [10.036, 3.685, 3.918], [10.425, 2.447, 8.472], [3.878, 3.291, 4.661], [5.706, 1.004, 13.004], [7.914, 2.561, 1.003], [6.891, 0.631, 2.861], [10.55, 13.133, 11.104], [2.75, 6.336, 3.937], [2.297, 8.576, 7.057], [8.328, 4.622, 9.355], [11.035, 11.593, 7.212], [8.019, 9.092, 0.355], [5.385, 4.01, 0.795], [14.082, 9.668, 1.467], [7.174, 12.881, 12.814], [11.844, 14.079, 8.658], [8.948, 13.074, 2.115], [6.674, 11.647, 1.069], [9.952, 7.094, 7.66], [9.184, 7.559, 11.309], [0.257, 8.689, 11.385], [11.783, 10.268, 14.12], [0.911, 8.786, 4.5], [12.994, 7.01, 5.29], [9.2, 0.232, 13.973], [2.464, 3.412, 9.436], [6.948, 3.519, 4.422], [10.09, 4.946, 0.142]], "Se": [[9.095, 13.186, 6.409], [4.703, 9.97, 11.979], [3.777, 0.163, 11.407], [9.387, 11.291, 9.55], [14.041, 5.424, 13.165], [6.488, 5.469, 2.675], [5.838, 12.505, 8.685], [11.114, 2.093, 2.171], [8.621, 3.847, 11.804], [12.607, 6.827, 2.725], [2.789, 3.178, 12.947], [1.759, 5.609, 1.599], [12.558, 0.797, 5.642], [0.527, 13.742, 2.81], [12.26, 4.076, 7.549], [14.274, 3.832, 4.14], [13.547, 1.817, 14.067], [1.754, 12.869, 13.536], [3.989, 13.579, 4.38], [4.356, 6.932, 6.504], [7.803, 8.6, 7.8], [6.974, 1.332, 6.634], [12.244, 11.52, 4.597], [13.324, 11.005, 11.27], [13.995, 10.253, 7.678], [3.319, 10.351, 3.042], [6.787, 10.967, 4.895], [11.116, 6.901, 12.944], [0.054, 14.051, 9.003], [12.277, 12.829, 0.223], [8.604, 0.457, 10.17], [7.772, 5.307, 6.187], [10.974, 8.606, 5.755], [3.659, 2.385, 2.162], [2.289, 5.929, 10.323], [4.781, 7.853, 0.615], [8.697, 9.93, 12.334], [2.542, 11.753, 9.984], [10.175, 9.645, 1.723], [3.384, 10.923, 6.96], [1.427, 4.462, 7.315], [4.857, 3.935, 8.166], [5.644, 5.278, 12.066], [14.095, 2.933, 10.408], [11.054, 8.335, 9.679], [3.231, 0.607, 7.83]]}}, "structure_relaxed_by_dft": {"cubic_cell_side_angstrom": 14.48, "positions_angstrom": {"Ge": [[0.213, 12.3, 0.833], [8.15, 13.194, 8.639], [4.516, 11.419, 4.906], [4.638, 1.041, 6.021], [3.311, 5.42, 12.73], [1.502, 9.123, 13.966], [5.028, 0.382, 9.5], [4.465, 8.244, 3.025], [0.313, 11.857, 9.487], [6.652, 7.406, 6.161], [0.299, 3.222, 12.824], [6.723, 2.26, 9.19], [2.726, 7.052, 0.056], [12.456, 3.208, 5.271]], "Sb": [[3.037, 9.336, 10.292], [3.521, 10.894, 14.195], [5.809, 6.083, 9.921], [11.147, 2.828, 11.258], [10.257, 6.458, 2.766], [12.452, 3.907, 0.96], [1.274, 2.522, 6.076], [12.621, 5.332, 11.058], [4.863, 14.301, 1.076], [0.448, 11.929, 5.492], [6.999, 8.649, 3.822], [12.497, 14.068, 3.199], [10.119, 3.766, 4.043], [10.327, 2.783, 8.46], [3.801, 3.423, 4.753], [5.763, 0.97, 13.067], [7.929, 2.62, 0.896], [6.99, 0.727, 2.815], [10.777, 13.147, 10.902], [2.709, 6.462, 4.074], [2.168, 8.74, 7.117], [8.634, 5.154, 9.739], [11.119, 11.752, 7.142], [8.23, 9.378, 0.297], [5.332, 4.044, 0.998], [14.308, 9.727, 1.466], [7.299, 12.98, 13.034], [11.954, 14.244, 8.47], [9.105, 13.384, 2.049], [6.819, 11.828, 1.224], [10.208, 7.235, 7.531], [9.296, 7.786, 11.172], [0.423, 8.728, 11.524], [11.963, 10.2, 14.242], [0.962, 8.992, 4.499], [13.254, 7.124, 5.249], [9.284, 0.303, 14.007], [2.506, 3.488, 9.645], [6.898, 3.52, 4.694], [9.846, 5.167, 0.12]], "Se": [[9.169, 13.448, 6.493], [4.773, 9.914, 12.14], [3.803, 0.118, 11.523], [9.395, 11.345, 9.528], [14.011, 5.431, 13.333], [6.493, 5.448, 2.847], [5.868, 12.685, 8.746], [10.941, 2.077, 2.226], [8.745, 3.737, 11.899], [12.835, 6.749, 2.696], [2.636, 3.151, 13.241], [1.919, 5.592, 1.72], [12.706, 0.828, 5.516], [0.606, 13.772, 2.718], [12.386, 4.064, 7.538], [0.054, 3.925, 4.242], [13.375, 1.806, 14.084], [1.763, 12.821, 13.588], [4.2, 13.711, 4.422], [4.373, 7.078, 6.793], [7.958, 8.586, 7.815], [6.938, 1.42, 6.842], [12.365, 11.799, 4.624], [13.553, 10.968, 11.308], [14.163, 10.464, 7.616], [3.418, 10.453, 3.021], [6.838, 10.943, 5.008], [11.1, 6.931, 12.881], [14.451, 14.136, 9.151], [12.454, 12.788, 0.061], [8.755, 0.306, 10.369], [7.821, 5.301, 6.376], [11.173, 8.688, 5.589], [3.779, 2.363, 2.361], [2.362, 5.96, 10.622], [4.891, 7.866, 0.709], [9.138, 10.391, 12.66], [2.573, 11.847, 10.042], [10.395, 9.716, 1.774], [3.295, 11.097, 6.921], [1.543, 4.641, 7.533], [5.027, 4.001, 8.546], [5.677, 5.173, 12.351], [14.236, 2.999, 10.517], [11.256, 8.477, 9.594], [3.183, 0.671, 7.929]]}}, "structure_as_vasp_had_left_it": {"cubic_cell_side_angstrom": 14.484, "positions_angstrom": {"Ge": [[0.214, 12.282, 0.843], [8.135, 13.198, 8.636], [4.51, 11.428, 4.918], [4.614, 1.046, 6.045], [3.329, 5.431, 12.733], [1.507, 9.12, 13.97], [5.016, 0.391, 9.523], [4.48, 8.256, 3.034], [0.291, 11.867, 9.485], [6.66, 7.405, 6.169], [0.315, 3.23, 12.815], [6.722, 2.272, 9.215], [2.736, 7.051, 0.061], [12.434, 3.195, 5.252]], "Sb": [[3.04, 9.356, 10.284], [3.534, 10.891, 14.21], [5.824, 6.105, 9.926], [11.177, 2.832, 11.264], [10.249, 6.435, 2.773], [12.453, 3.906, 0.942], [1.228, 2.508, 6.102], [12.63, 5.358, 11.058], [4.868, 14.308, 1.118], [0.434, 11.951, 5.476], [7.016, 8.662, 3.83], [12.482, 14.061, 3.183], [10.092, 3.74, 4.023], [10.348, 2.763, 8.457], [3.771, 3.413, 4.76], [5.765, 0.964, 13.09], [7.94, 2.623, 0.9], [7.021, 0.727, 2.843], [10.766, 13.146, 10.904], [2.725, 6.48, 4.097], [2.135, 8.761, 7.13], [8.646, 5.154, 9.747], [11.098, 11.731, 7.123], [8.238, 9.376, 0.3], [5.348, 4.064, 1.002], [14.311, 9.705, 1.474], [7.308, 12.982, 13.033], [11.929, 14.237, 8.456], [9.135, 13.385, 2.046], [6.836, 11.834, 1.227], [10.23, 7.225, 7.515], [9.311, 7.793, 11.15], [0.424, 8.731, 11.519], [11.957, 10.19, 14.24], [0.962, 9.003, 4.488], [13.265, 7.111, 5.236], [9.301, 0.31, 14.006], [2.517, 3.513, 9.64], [6.867, 3.504, 4.724], [9.822, 5.155, 0.108]], "Se": [[9.155, 13.454, 6.489], [4.781, 9.93, 12.138], [3.801, 0.097, 11.553], [9.379, 11.345, 9.528], [14.026, 5.439, 13.331], [6.512, 5.45, 2.863], [5.847, 12.7, 8.739], [10.968, 2.06, 2.206], [8.765, 3.727, 11.907], [12.834, 6.724, 2.683], [2.656, 3.157, 13.225], [1.936, 5.597, 1.736], [12.701, 0.815, 5.509], [0.6, 13.754, 2.733], [12.411, 4.033, 7.528], [0.037, 3.909, 4.242], [13.41, 1.804, 14.08], [1.767, 12.82, 13.61], [4.196, 13.725, 4.436], [4.378, 7.117, 6.808], [7.985, 8.585, 7.816], [6.924, 1.424, 6.862], [12.348, 11.786, 4.612], [13.545, 10.973, 11.313], [14.148, 10.472, 7.608], [3.423, 10.464, 3.021], [6.832, 10.951, 5.041], [11.102, 6.933, 12.876], [14.427, 14.151, 9.152], [12.46, 12.781, 0.065], [8.743, 0.307, 10.367], [7.838, 5.296, 6.373], [11.182, 8.683, 5.569], [3.799, 2.356, 2.348], [2.384, 5.991, 10.625], [4.901, 7.878, 0.713], [9.177, 10.409, 12.683], [2.553, 11.87, 10.046], [10.403, 9.714, 1.784], [3.256, 11.129, 6.918], [1.567, 4.659, 7.514], [5.04, 4.024, 8.545], [5.697, 5.18, 12.356], [14.255, 3.014, 10.507], [11.277, 8.482, 9.575], [3.158, 0.691, 7.96]]}}, "notes_on_the_results": {"why_null": "Values of youngs_modulus_gpa, bulk_modulus_gpa and shear_modulus_gpa that aren't known to be sound are left out."}, "run_times": ["melt and quench on a learned NEP in LAMMPS, and an anneal on PET-MAD-S 1.6, 6 runs (100 atoms): 788 to 822 s each on 4 vCPUs (Intel Xeon).", "r²SCAN+rVV10 relaxation in our DFT code, 6 runs (100 atoms): 101 to 279 s each on 8 vCPUs (AMD EPYC).", "r²SCAN optical spectrum and HSE06 levels in our DFT code, 6 runs (100 atoms): 116 to 159 s each on 16 vCPUs (AMD EPYC)."]}